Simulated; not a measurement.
{"formula": "Sr2CoN", "space_group": "P4/mmm", "property": "altermagnetism and spin splitting", "method": {"name": "r²SCAN+rVV10", "program": "dft", "known_error": "Its classing of a given order agreed with a second analysis for all 137 antiferromagnets in our tests, so it is as sure as the calculated order and structure."}, "notes": ["The remaining notes are on the crystal's structure and ground state.", "Without a U, r²SCAN+rVV10 may turn an insulating nitride with moments into a metal: in our tests HSE06 opened a gap of over 0.3 eV in 12 of 40 such metals.", "r²SCAN+rVV10 can give a metal moments that are too large, or that the real one lacks, and can choose the wrong order.", "r²SCAN puts the magnetic metals Cr, Fe and Co too low in energy beside many of their compounds, so this crystal's energy above the hull may be too high."], "values": {"is_altermagnet": false, "largest_spin_moment_within_a_sphere_μB": 1.2}, "structure": {"cell": {"a": 5.308, "c": 3.552}, "sites": [["Sr", "2e", 0, 0.5, 0.5], ["Co", "1a", 0, 0, 0], ["N", "1b", 0, 0, 0.5]], "relaxed_in": "r²SCAN+rVV10", "starting_structure": "a calculated one from the Alexandria database"}, "ground_state": {"method": "r²SCAN+rVV10", "program": "dft", "energy_above_hull_meV_per_atom": 103, "magnetic_order": "antiferromagnetic"}, "notes_on_the_results": {"notes": ["In the calculated order, spins are opposed in all of the Co–Co pairs at 3.55 Å. The real crystal's pattern can be another.", "It isn't an altermagnet, since a translation takes one spin's atoms to the other's, which makes the two spins' bands the same at every k-point. None of the orders that were searched is one."]}}